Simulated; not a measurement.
{"formula": "Cs3Ti2Br9", "space_group": "Cmc2_1", "property": "electronic permittivity and Born charges", "method": {"name": "HSE06 perturbation theory, with the ions held, on the structure from r²SCAN+U+rVV10 (U = 1.4 eV on Ti), in its magnetic order", "program": "dft", "known_error": "In our tests of HSE06 on 15 magnetic insulators, beside four in which it gave no value or didn't finish, the electronic permittivity was typically 6% from the measured one, and no crystal's mean error was much over 10%, except in two compounds of Eu, whose values were 20 and 51% too high."}, "notes": ["The indices and the reflectance, at normal incidence, hold well below the gap and above the vibrations, and the polarisability is by Clausius and Mossotti's relation. A single permittivity is a mean over directions, and the single index and the reflectance follow from the mean electronic permittivity. The principal indices are listed lowest first, and the birefringence is their spread.", "Tensors have x along a and y in the plane of a and b, and a Born tensor is that of the atom at its site's listed position, with a row for each direction of the field. An element's sites are numbered in the structure's order.", "The structure's stability wasn't tested in HSE06.", "The remaining notes are on the crystal's structure and ground state.", "In our tests on five chlorides and bromides, the gap in r²SCAN with a U was up to 1.5 eV too narrow.", "r²SCAN+U+rVV10 can choose the wrong magnetic order, or give one to a crystal that really has none.", "A U can give moments to a compound with one d electron that really has none, as it does the metal SrVO₃, and VO₂, whose ions really pair.", "With a U, an order of the d orbitals can distort a crystal far more than it really does."], "caution": "Some of these results are doubtful; see the notes after them.", "values": {"electronic_permittivity": 3.42, "refractive_index": 1.85, "principal_refractive_indices": [1.807, 1.846, 1.893], "birefringence": 0.087, "reflectance_below_the_gap": 0.089, "electronic_polarisability_Å3_per_formula_unit": 49.6, "electronic_permittivity_tensor": [[3.58, 0, 0], [0, 3.26, 0], [0, 0, 3.41]], "born_charges_e": [{"site": "Cs1", "mean": 1.36, "tensor": [[1.54, 0, 0], [0, 1.42, 0], [0, 0, 1.12]]}, {"site": "Cs2", "mean": 1.36, "tensor": [[1.28, 0, 0], [0, 1.35, 0], [0, 0.01, 1.44]]}, {"site": "Cs3", "mean": 1.34, "tensor": [[1.23, 0, 0], [0, 1.35, -0.01], [0, -0.01, 1.44]]}, {"site": "Ti1", "mean": 3.15, "tensor": [[3.87, 0, 0], [0, 2.55, 0.1], [0, 0.1, 3.03]]}, {"site": "Ti2", "mean": 3.42, "tensor": [[4.31, 0, 0], [0, 2.54, -0.14], [0, -0.17, 3.4]]}, {"site": "Br1", "mean": -1.18, "tensor": [[-1.05, 0, 0], [0, -1.4, 0.44], [0, 0.41, -1.09]]}, {"site": "Br2", "mean": -1.22, "tensor": [[-1.1, 0, 0], [0, -1.4, -0.34], [0, -0.39, -1.14]]}, {"site": "Br3", "mean": -1.19, "tensor": [[-0.88, 0, 0], [0, -1.4, 0.01], [0, 0.11, -1.28]]}, {"site": "Br4", "mean": -1.08, "tensor": [[-1.13, 0.14, 0.09], [0.31, -0.77, -0.01], [0.02, -0.03, -1.34]]}, {"site": "Br5", "mean": -1.27, "tensor": [[-1.87, -0.43, 0.89], [-0.32, -0.86, 0.21], [0.39, 0.23, -1.07]]}, {"site": "Br6", "mean": -1.18, "tensor": [[-1.6, -0.35, -0.63], [-0.28, -0.88, -0.24], [-0.42, -0.23, -1.05]]}]}, "structure": {"cell": {"a": 7.521, "b": 13.164, "c": 18.818}, "sites": [["Cs", "4a", 0, 0.0057, 0], ["Cs", "4a", 0, 0.3275, 0.3277], ["Cs", "4a", 0, 0.3349, 0.6737], ["Ti", "4a", 0, 0.3378, 0.0942], ["Ti", "4a", 0, 0.3404, 0.9084], ["Br", "4a", 0, 0.1726, 0.1634], ["Br", "4a", 0, 0.1762, 0.8384], ["Br", "4a", 0, 0.4966, 0.0029], ["Br", "8b", 0.2359, 0.2592, 0.0003], ["Br", "8b", 0.2435, 0.4216, 0.8378], ["Br", "8b", 0.2497, 0.4141, 0.1628]], "relaxed_in": "r²SCAN+U+rVV10 (U = 1.4 eV on Ti)", "starting_structure": "a calculated one from the Materials Cloud three-dimensional crystals database, as copied in the data set Massive Atomic Diversity"}, "ground_state": {"method": "r²SCAN+U+rVV10", "program": "dft", "energy_above_hull_meV_per_atom": 0, "magnetic_order": "ferromagnetic", "kind_of_order_is_decided_in_this_method": false}, "notes_on_the_results": {"notes": ["The field's k-mesh was a little too coarse. So HSE06's response is corrected by half of the change that PBEsol+U shows from that mesh to a converged one, since HSE06's electronic permittivity changed by about that share in our tests. Uncorrected, the mean electronic permittivity is 3.42.", "The remaining notes are on the crystal's structure and ground state.", "The crystal's relaxation began in space group P6_3/mmc with 28 atoms in the primitive cell, and didn't keep that symmetry.", "The magnetic order is undecided, since the lowest states are too close to rank with confidence.", "The gap depends on the order: in r²SCAN+U+rVV10 and on the same k-points, another state, with opposed spins and no net moment, has a gap that is 0.06 eV wider."]}, "run_times": {"this_property": ["HSE06 single point (28 atoms, 9 k-points, spin-polarised): 13 min on 16 vCPUs (AMD EPYC).", "HSE06 DFPT permittivity and Born charges with their ground state (28 atoms, 9 k-points, spin-polarised): 2.2 h on 32 vCPUs (AMD EPYC).", "PBEsol+U single point, 2 runs (28 atoms, 12 k-points, spin-polarised): 52 to 69 s each on 4 vCPUs (AMD EPYC).", "PBEsol+U single point (28 atoms, 50 k-points, spin-polarised): 35 s on 16 vCPUs (AMD EPYC).", "PBEsol+U search for the lowest filling of the orbitals (28 atoms, 4 k-points, spin-polarised, light settings): 6.0 min on 4 vCPUs (AMD EPYC).", "PBEsol+U single point with band energies, 2 runs (28 atoms, 50 k-points, spin-polarised): 38 s (bands at 4 k-points) and 46 s (bands at 28 k-points) on 16 vCPUs (AMD EPYC).", "PBEsol+U DFPT permittivity and Born charges with their ground state (28 atoms, 9 k-points, spin-polarised): 5.6 min on 16 vCPUs (AMD EPYC).", "PBEsol+U DFPT permittivity and Born charges with their ground state (28 atoms, 16 k-points, 96-point k-mesh for the field's response in a reduced basis, spin-polarised): 9.6 min on 32 vCPUs (AMD EPYC).", "Together these used 82 vCPU-hours."]}}